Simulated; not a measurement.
{"formula": "Au2TiSn", "space_group": "P4/mmm", "property": "electric field gradients and quadrupole couplings", "method": {"name": "r²SCAN", "program": "dft", "known_error": "These runs use the DFT code's usual PAW data, as the ground state did."}, "notes": ["The gradients are for atoms at rest. Vzz is the tensor's principal value of largest size. A coupling is the size of eQVzz/h, for the isotope's tabulated quadrupole moment Q (Stone, IAEA, INDC(NDS)-0833, 2021).", "Spin–orbit coupling is left out, which can move the gradients at and beside Au and Sn. In our tests it moved some heavy elements' by next to nothing, and Bi's in Bi₂Se₃ by over half.", "The gradients are those of the magnetic state, whose order, uneven filling of the orbitals or slight distortion can give a site a gradient or an asymmetry that the structure's symmetry forbids. Where it makes a site's atoms differ, the largest is given. An NQR line leaves out the hyperfine field of that order, which would split it.", "The remaining notes are on the crystal's structure and ground state.", "r²SCAN puts grey tin, the reference for Sn, about 0.1 eV per atom too far below white tin, the metal (against the real difference in Mehl et al., arXiv:2010.07168). So a metal's formation energy can be about 0.1 eV too high for each Sn atom, as our fit to measured intermetallics also finds, with a wide scatter. That changes its energy above the hull only where elemental Sn is a competing phase.", "r²SCAN can give a metal moments that are too large, or that the real one lacks, and can choose the wrong order."], "caution": "Some of these results are doubtful; see the notes after them.", "values": {"sites": {"Au": {"Vzz_1e21_V_per_m2": 6.05, "asymmetry": 0.65, "Vzz_axis": "at right angles to c", "isotope": "197Au", "quadrupole_coupling_size_MHz": 80.1, "highest_NQR_line_MHz": 42.8}, "Ti": {"Vzz_1e21_V_per_m2": -0.3, "asymmetry": 0.0, "isotope": "49Ti", "quadrupole_coupling_size_MHz": 1.81, "highest_NQR_line_MHz": 0.388}, "Sn": {"Vzz_1e21_V_per_m2": 23.3, "asymmetry": 0.0}}}, "structure": {"cell": {"a": 4.125, "c": 4.32}, "sites": [["Au", "2e", 0, 0.5, 0.5], ["Ti", "1a", 0, 0, 0], ["Sn", "1c", 0.5, 0.5, 0]], "relaxed_in": "r²SCAN", "starting_structure": "a calculated one from the Alexandria database"}, "ground_state": {"method": "r²SCAN", "program": "dft", "energy_above_hull_meV_per_atom": 118, "magnetic_order": "antiferromagnetic"}, "notes_on_the_results": {"notes": ["By Löwdin's projections in the DFT code, Au's d orbitals hold 9.67 electrons, and dxy + dx²−y² − (dxz + dyz)/2 − dz² is −0.03, with z along the axis of Vzz. These counts move charge from anions to cations, so they compare only between sites with like neighbours, and to about 0.03 electron. A positive imbalance makes Vzz more positive, but uneven p orbitals, which aren't counted, often outweigh it.", "The gradient at Au is less sure than the known error says. Those of linear gold(I) were 11 to 38% too small, and those of square-planar gold(III) up to 1.9 mm/s off, most of all where the measured one is near zero.", "At Ti and Sn, a coarser mesh of k-points may change the gradient by up to a quarter, or by 0.04 × 10²¹ V/m² where it is small.", "The remaining notes are on the crystal's structure and ground state.", "A further run with spin–orbit coupling ended with markedly other moments than the ground state's, which may or may not be the coupling's doing."]}, "run_times": {"this_property": ["r²SCAN single point with electric field gradients (8 atoms, 14×14×14 k-mesh, spin-polarised): 57 s on 16 vCPUs (Intel Xeon).", "r²SCAN single point with electric field gradients on a coarser k-mesh as a check (8 atoms, 11×11×11 k-mesh, spin-polarised): 3.3 min on 4 vCPUs (Intel Xeon).", "r²SCAN single point (8 atoms, 1,568 k-points, spin-polarised): 99 s on 16 vCPUs (Intel Xeon).", "Together these used 55 vCPU-minutes."]}}